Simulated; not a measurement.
{"formula": "Cs4Ge(P2Se6)2", "space_group": "Pca2_1", "property": "relaxed structure and ground state", "method": {"name": "LDA", "program": "dft", "in_general": "The crystal is relaxed with density functional theory in a plane-wave PAW code, using LDA, the local density approximation, with spin. DFT starts from a learned potential's guess (PET-MAD or PET-OMat) where that lies near the starting structure, and from the starting structure too where the guess goes far. A few collinear magnetic orders are tried wherever a moment survives, and the relaxation keeps the starting symmetry unless such an order lowers it. All this is at 0 K, for perfectly ordered crystals, without zero-point energy, spin–orbit coupling, a Hubbard U or long-range dispersion forces.", "caveats": ["Its PAW files were made for PBE, and in tests two programs' LDA formation energies typically differed by 0.01 eV per atom, and by 0.02 in oxides."]}, "values": {"volume_Å3_per_atom": 29.11, "density_g_per_cm3": 4.55, "formation_energy_eV_per_atom": -0.56, "band_gap_eV": 1.17, "least_direct_gap_eV": 1.19, "magnetic_order": "none"}, "structure": {"cell": {"a": 14.087, "b": 7.242, "c": 23.971}, "sites": [["Cs", "4a", 0.0357, 0.2313, 0], ["Cs", "4a", 0.118, 0.2919, 0.3938], ["Cs", "4a", 0.1655, 0.6846, 0.1293], ["Cs", "4a", 0.1895, 0.7, 0.7666], ["Ge", "4a", 0.0831, 0.1485, 0.6911], ["P", "4a", 0.0398, 0.7449, 0.3052], ["P", "4a", 0.1076, 0.2055, 0.8394], ["P", "4a", 0.109, 0.3439, 0.5576], ["P", "4a", 0.2094, 0.1071, 0.5742], ["Se", "4a", 0.0169, 0.7493, 0.0162], ["Se", "4a", 0.051, 0.9723, 0.2387], ["Se", "4a", 0.0494, 0.4846, 0.262], ["Se", "4a", 0.0721, 0.4414, 0.6462], ["Se", "4a", 0.1083, 0.9134, 0.624], ["Se", "4a", 0.1091, 0.9469, 0.8818], ["Se", "4a", 0.1416, 0.4498, 0.8853], ["Se", "4a", 0.1369, 0.7977, 0.371], ["Se", "4a", 0.181, 0.1921, 0.1311], ["Se", "4a", 0.1883, 0.5654, 0.5205], ["Se", "4a", 0.2027, 0.1989, 0.7596], ["Se", "4a", 0.2473, 0.9911, 0.4957]], "relaxed_in": "LDA", "starting_structure": "a measured one from the Crystallography Open Database", "before_relaxation": {"space_group": "Pca2_1", "cell": {"a": 14.327, "b": 7.62, "c": 24.63}, "sites": [["Cs", "4a", 0.0363, 0.2344, 0], ["Cs", "4a", 0.1244, 0.2697, 0.3919], ["Cs", "4a", 0.1746, 0.6824, 0.1248], ["Cs", "4a", 0.1786, 0.7171, 0.7658], ["Ge", "4a", 0.0769, 0.171, 0.6918], ["P", "4a", 0.0463, 0.7279, 0.3031], ["P", "4a", 0.0986, 0.227, 0.8364], ["P", "4a", 0.107, 0.3333, 0.557], ["P", "4a", 0.2048, 0.1121, 0.5775], ["Se", "4a", 0.016, 0.7567, 0.0166], ["Se", "4a", 0.0549, 0.942, 0.2383], ["Se", "4a", 0.0585, 0.4813, 0.2611], ["Se", "4a", 0.0685, 0.4373, 0.6419], ["Se", "4a", 0.1035, 0.9426, 0.6289], ["Se", "4a", 0.1048, 0.9812, 0.8769], ["Se", "4a", 0.1333, 0.4567, 0.8819], ["Se", "4a", 0.1405, 0.7816, 0.3674], ["Se", "4a", 0.1859, 0.1972, 0.1306], ["Se", "4a", 0.1874, 0.5293, 0.5173], ["Se", "4a", 0.1914, 0.2223, 0.7592], ["Se", "4a", 0.2369, 0.982, 0.5041]]}}, "measured": ["The calculation began from the structure of COD 4119043 (Morris et al., Journal of the American Chemical Society, 2012, doi:10.1021/ja309386e)."], "notes_on_the_results": {"notes": ["Relaxed Cs₄Ge(P₂Se₆)₂: space group Pca2_1, 84 atoms in the primitive cell, 29.11 Å³ per atom, 4.55 g/cm³", "Neighbours: Cs1 has 9 Se at 3.51 to 3.94 Å [1 more Se at 4.30 Å]. Cs2 has 10 Se at 3.51 to 4.15 Å [2 more Se at 4.48 to 4.59 Å]. Cs3 has 10 Se at 3.43 to 4.11 Å, 1 Cs at 3.87 Å and 1 Ge at 3.99 Å [1 more Se at 4.83 Å]. Cs4 has 11 Se at 3.44 to 4.21 Å, 1 Cs at 3.87 Å and 1 Ge at 4.01 Å. Ge has 4 Se (2 at 2.37 and 2 at 2.38 Å) [GeSe₄ tetrahedron, angles 100 to 120°]. P1, P2, P3 and P4 have 3 Se at 2.12 to 2.34 Å and 1 P at 2.26 Å. Se1, Se3 and Se8 have 1 P at 2.12 to 2.15 Å and 4 Cs at 3.46 to 4.00 Å. Se2 has 1 P at 2.30 Å, 1 Ge at 2.37 Å (P–Se–Ge 91°) and 3 Cs (1 at 3.72, 1 at 4.19 and 1 at 4.21 Å). Se4 and Se5 have 1 P at 2.30 to 2.33 Å, 1 Ge at 2.37 to 2.38 Å (P–Se–Ge 90 to 97°) and 3 Cs at 3.49 to 4.11 Å. Se6, Se9 and Se10 have 1 P at 2.13 to 2.15 Å and 3 Cs at 3.43 to 3.76 Å. Se7 has 1 P at 2.14 Å and 4 Cs (3 at 3.44 to 3.58 and 1 at 4.11 Å). Se11 has 1 P at 2.34 Å, 1 Ge at 2.38 Å (P–Se–Ge 99°) and 3 Cs (1 at 3.62, 1 at 3.64 and 1 at 4.15 Å). Se12 has 1 P at 2.13 Å and 2 Cs at 3.52 and 3.75 Å. The shortest Cs–P distance is 3.77 Å.", "Formation energy: −0.560 eV per atom, from bcc Cs (space group Im-3m), Ge (space group Fd-3m), black P (space group Cmce; measured enthalpies usually start from red P or else from white P, which lies higher) and trigonal Se (space group P3_121).", "Magnetism: no moments survive from a start with parallel spins.", "Band gap (LDA): 1.17 eV, indirect, from Γ to a point near k = (0, 0.13, 0). At their nearest, the two edges' k-points lie 0.12 Å⁻¹ apart. The least direct gap is 1.19 eV, at a point near k = (0, 0.08, 0). Here k is in the reciprocal axes of the conventional cell."]}, "run_times": {"this_calculation": ["The learned potential PET-MAD, first guess at the structure, which DFT may not use (84 atoms): 18 s on 4 vCPUs (Intel Xeon).", "LDA single point, 2 runs (84 atoms): 1.9 min (16 k-points) and 2.2 min (6 k-points, spin-polarised) on 16 vCPUs.", "LDA relaxation (84 atoms, 6 k-points, 10 steps): 4.2 min on 16 vCPUs (AMD EPYC).", "LDA single point with band energies, 3 runs (84 atoms, 6 k-points): from 2.1 min (bands at 21 k-points) to 8.2 min (bands at 48 k-points) on 16 vCPUs, summing to 13 min.", "Together these used 5.6 vCPU-hours."]}}